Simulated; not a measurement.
{"formula": "Ba4TeS3", "space_group": "Cmmm", "property": "large polarons", "method": {"name": "r²SCAN+rVV10, by Fröhlich's model and Feynman's solution of it, from the band masses, the Born charges and the vibrations at Γ, with the response to a field in r²SCAN", "program": "dft", "known_error": "In our tests on six simple semiconductors and halides, the electrons' coupling lay within 20% of the value that follows from measurements in five (listed by Devreese, arXiv:cond-mat/0004497) and was half of it in CuCl (whose measured phonon we took from memory), and holes, edges of d or f bands and compounds of Pb, Bi or Po weren't tested."}, "notes": ["Spin–orbit coupling is left out. Where an edge is made of the levels of Te, other than s levels, it can change that carrier's mass severalfold, and the other values change with the mass.", "Masses are in electron masses, at the polar phonons' energy from each band edge, and α is the Fröhlich coupling. The model leaves out short-range forces, which can trap a carrier whatever its α.", "Here k is in the reciprocal vectors of the cell that is given.", "The remaining notes are on the crystal's structure and ground state.", "The gap in r²SCAN+rVV10 is typically 20 to 30% too narrow, by our tests.", "With spin–orbit coupling a gap in r²SCAN+rVV10 is usually too narrow, so it needn't be nearer the real one than the gap without."], "caution": "Some of these results are doubtful; see the notes after them.", "structure": {"cell": {"a": 9.276, "b": 13.112, "c": 4.629}, "sites": [["Ba", "4g", 0.2345, 0, 0], ["Ba", "4j", 0, 0.2426, 0.5], ["Te", "2c", 0.5, 0, 0.5], ["S", "2d", 0, 0, 0.5], ["S", "4e", 0.25, 0.25, 0]], "relaxed_in": "r²SCAN+rVV10", "starting_structure": "a calculated one from the Alexandria database"}, "values": {"electron_frohlich_coupling": null, "electron_polaron_binding_meV": null, "electron_polaron_mass_m_e": null, "hole_frohlich_coupling": 2.68, "hole_polaron_binding_meV": 74, "hole_polaron_mass_m_e": 1.2, "mean_longitudinal_polar_phonon_meV": 27}, "ground_state": {"method": "r²SCAN+rVV10", "program": "dft", "energy_above_hull_meV_per_atom": 41, "magnetic_order": "none"}, "notes_on_the_results": {"notes": ["ε∞ is 4.71 and ε₀ is 13.6, and 1/ε∞ − 1/ε₀, as a mean over directions, is 0.139. The longitudinal polar modes that screen most lie between 21 and 29 meV.", "Electrons, at Γ: the conductivity mass is 0.42, and α uses ⟨√m⟩² = 0.46. Summed over the polar modes, α is 2.14, and with a mean phonon of 27 meV the length √(ħ/2mω) is 17.6 Å. The polaron is bound by 58.8 meV, and its mass is 0.67. With the band's anisotropy, the coupling is taken to add to the polaron's mass as α = 2.40 would in a round band. By direction and band, the masses run from about 0.30 to 1.3 or more, so one mass stands for them only roughly. None of these numbers for the electrons counts as a value, since in r²SCAN+rVV10 another valley at the zone-boundary point k = (0, 1, 0.5), or a flat stretch of the band, lies within 0.05 eV of their edge, and the model leaves that out.", "Holes, at Γ: the conductivity mass is 0.58, and α uses ⟨√m⟩² = 0.72. Summed over the polar modes, α is 2.68, and with a mean phonon of 27 meV the length √(ħ/2mω) is 14.1 Å. The polaron is bound by 74.3 meV, and its mass is 1.2. With the band's anisotropy, the coupling is taken to add to the polaron's mass as α = 3.42 would in a round band. By direction and band, the masses run from about 0.28 to 2.7 or more, so one mass stands for them only roughly."]}, "run_times": {"this_property": ["r²SCAN+rVV10 finite-difference Γ-point phonons with their ground state (8 atoms, 54 k-points): 40 s on 16 vCPUs (Intel Xeon).", "r²SCAN DFPT permittivity and Born charges with their ground state (8 atoms, 54 k-points, further k-points of its own for the field's response): 19 s on 16 vCPUs (AMD EPYC).", "r²SCAN+rVV10 single point with band energies, 3 runs (8 atoms, 32 k-points): from 6 s (bands at 17 k-points) to 34 s (bands at 56 k-points) on 4 vCPUs, summing to 46 s.", "Together these used 19 vCPU-minutes."]}}